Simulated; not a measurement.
{"series": "Co in place of Al at the grain boundaries of CoAl (CsCl type)", "what_changes": "the boundary", "about": "These values are gathered from the members' own records, and the series may have further members that aren't given here. A pair of members is compared in the methods that have both. The methods disagree on it if two put it in opposite orders, each by more than any stated margin, and it's otherwise too close to tell if one is within that margin. Signs are counted likewise. A percentage is null where the mean size is within the margin. Agreement between methods doesn't show that they're right.", "quantities": [{"quantity": "segregation energy, in eV: the guest's lowest form at the boundary less its lowest in the bulk, so negative where it's bound", "methods_and_checks": ["A guest is kept to its named sort of site, in the bulk too, though it may prefer another. In our tests on 6 cases in conducting compounds, twice the area moved the lowest segregation energy by 0.03 eV on average (3% of the mean size, and at most 0.05 eV), and the change in the work of separation by 0.02 eV on average (2% of the mean size, and at most 0.03 eV). Harder searches on other potentials found a form over 0.05 eV lower, in the bulk or at the boundary, in 1 of 20 random cases, and on the faces in 1 of 20. The wider cells were of NiAl, RuAl and TiN, the searches were in those, ZrN and TaN, and neither had a silicide or an antisite. Too few measurements could be compared to pass or fail our segregation energies in conducting compounds. Against the only one, a loosely measured free energy in NiAl, r²SCAN bound the guest too strongly, by 438% of the measured size."], "members": [{"member": "Σ3 (112)[1-10] symmetric tilt boundary"}, {"member": "Σ5 (310)[001] symmetric tilt boundary"}, {"member": "Σ9 (221)[1-10] symmetric tilt boundary"}]}, {"quantity": "change in the ideal work of separation, in eV for each guest, when the boundary is parted into two free faces, with the guest in its lowest form on or just under either face", "methods_and_checks": ["A guest is kept to its named sort of site, in the bulk too, though it may prefer another. In our tests on 6 cases in conducting compounds, twice the area moved the lowest segregation energy by 0.03 eV on average (3% of the mean size, and at most 0.05 eV), and the change in the work of separation by 0.02 eV on average (2% of the mean size, and at most 0.03 eV). Harder searches on other potentials found a form over 0.05 eV lower, in the bulk or at the boundary, in 1 of 20 random cases, and on the faces in 1 of 20. The wider cells were of NiAl, RuAl and TiN, the searches were in those, ZrN and TaN, and neither had a silicide or an antisite. Too few measurements could be compared to pass or fail our changes to cohesion in conducting compounds. r²SCAN had the right sign for 0 of 2 guests that mechanical tests find to strengthen NiAl's boundaries, or for 2 of 2 with the guest left where the cut finds it. No other compound was checked."], "members": [{"member": "Σ3 (112)[1-10] symmetric tilt boundary"}, {"member": "Σ5 (310)[001] symmetric tilt boundary"}, {"member": "Σ9 (221)[1-10] symmetric tilt boundary"}]}]}